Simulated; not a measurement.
{"reaction": "SbMeCl2 → SbCl2 + Me", "what": "Loss of Me from dichloro(methyl)antimony as a radical, in the gas", "ligands": {"Me": "methyl"}, "about": "Each species is calculated as one uncharged molecule in vacuum, in its lowest form found, whatever its form in a real solid, liquid or vapour. Molecules are chosen to fill series, and some have never been made.", "series": ["Loss of Me from MMeCl2 as a radical, in the gas", "Loss of X from SbCl2X as a radical, in the gas", "Loss of Me from SbMeZ2 as a radical, in the gas"], "method": {"program": "The DFT code, in Gaussian basis sets, with all electrons and scalar relativity (X2C).", "structures": "Shapes, conformers and spins were searched with the learned potential OrbMol-v2. The lowest few of each spin were then relaxed in PBE0-D3(BJ), which also gave the harmonic vibrations. That used x2c-TZVPPall on C and H, and the energies' basis on other atoms.", "energies": "Single points on those structures, each with a search for lower electronic states, in x2c-TZVPPall (quadruple zeta from K on) with added diffuse functions, and with no counterpoise correction. Open shells are unrestricted, and so is a singlet where that lowers it. Each species has the spin that is lowest in ωB97M-V, which is the main method. ωB97M(2) is a double hybrid.", "CCSD(T)": "On restricted Hartree–Fock orbitals, in x2c-TZVPPall, plus MP2's change on going to x2c-QZVPPall with added diffuse functions. Hf to Hg instead have cc-pwCVTZ-PP and cc-pwCVQZ-PP, with core potentials. The valence is correlated, with any shells just under it, and the rest is frozen. It isn't extrapolated to a complete basis.", "thermal_terms": "An ideal gas at 1 bar, of rigid rotors with PBE0-D3(BJ)'s unscaled harmonic vibrations. The entropy of modes under about 100 cm⁻¹ is damped by Grimme's formula. Only one conformer counts, so entropies and free energies of floppy molecules are rough. All the methods share these terms, and the spin–orbit shift.", "charges_and_bond_orders": "Intrinsic charges and spin populations come from the DFT code's own form of intrinsic atomic orbitals, and bond orders are Wiberg–Mayer indices in similar orbitals.", "spin_orbit_coupling": "Its shift is that of self-consistent two-component PBE0, in a triple-zeta basis with spin–orbit core potentials on heavy atoms. A light degenerate radical has its first-order lowering instead, and a free F, Cl or Br atom has its hydride's shift plus that lowering (an atom's from the DFT code's built-in PBE atom)."}, "check_against_measurements": "On 36 measured main-group bond enthalpies (nearly all to H, halogens or alkyls, and none of them to Ga or In), ωB97M-V is off by a mean of 10 kJ/mol (3.1%), and passes the marks that were set beforehand. Its changes between like molecules are 18% off, and 40 of the 40 clear ones have the right sign. The other methods' mean errors are PBE0-D3(BJ) 4.7% on 39, r²SCAN-D4 5.4% on 39, ωB97M(2) 3.3%, CCSD(T) 3.3% on 38. Cases that the two ωB97M functionals were probably fitted to don't count for those.", "check_of_the_search": "Of 139 random reactions that were searched again, with 2.5 times the effort and other random starts, 0 of 263 species and 2 of 32 saddles came out over 4 kJ/mol lower. The largest fall in a barrier was 41 kJ/mol (13%). The reaction enthalpies moved by a mean of 0.1 kJ/mol (0.04%). That leaves out 1 whose repeat hadn't ended.", "products_less_reactants": {"enthalpy_at_298_K_kJ_per_mol": {"ωB97M-V": 247.5, "PBE0-D3(BJ)": 243.3, "r²SCAN-D4": 227.7, "ωB97M(2)": 254.2, "CCSD(T)": 247.8}, "agreement": "The 5 values agree on its sign. They span 26 kJ/mol, or 11% of ωB97M-V's.", "its_parts_kJ_per_mol": {"ωB97M-V electronic energy": 262.0, "spin–orbit shift": -1.1, "PBE0-D3(BJ) zero-point energy": -17.6, "heating to 298 K": 4.3}, "PBE0-D3(BJ)_entropy_at_298_K_J_per_mol_K": 152, "ωB97M-V_Gibbs_energy_at_1_bar_kJ_per_mol": {"298 K": 202, "500 K": 171, "700 K": 140}, "D3(BJ)_dispersion's_part_of_PBE0's_value_kJ_per_mol": 8.3}, "the_broken_bond_in_PBE0-D3(BJ)": {"ligand": "Me", "distances_Å": {"Sb–C": 2.136}, "bond_order": 0.95, "relaxed_force_constant_N_per_m": 216, "ligand's_intrinsic_charge_e": -0.21, "ligand's_Bader_charge_e": -0.3, "electronic_energy_to_part_the_unrelaxed_fragments_kJ_per_mol": 284, "their_relaxation_afterwards_kJ_per_mol": {"the rest": 0, "the ligand": -27}}, "ceilings_on_the_rate": {"method": "A rough ceiling, as no path was searched: the equilibrium constant, times the rate at which the two products would rejoin if every collision of hard spheres 5 Å across did so, and at most kT/h. A barrier to rejoining, a change of spin or the need to line up makes the real rate lower, perhaps by powers of ten. It's the forward rate alone, in the high-pressure limit, so a small molecule at a reactor's pressure can be far slower, and a surface far faster. The rates aren't checked against measurements, and an error of 10 kJ/mol changes one 8-fold at 300 °C. The methods share their entropies, whose error can be tenfold too, and isn't in the spread.", "200 °C": {"log10_of_the_rate_per_s": {"ωB97M-V": -9.3, "PBE0-D3(BJ)": -8.9, "r²SCAN-D4": -7.1, "ωB97M(2)": -10.1, "CCSD(T)": -9.4}, "spread_across_methods_in_powers_of_ten": 2.9, "in_ωB97M-V": {"set_by": "the products' parting", "ΔH_kJ_per_mol": 247, "log10_of_the_prefactor_of_exp(−ΔH/RT)_per_s": 18.0}}, "300 °C": {"log10_of_the_rate_per_s": {"ωB97M-V": -4.6, "PBE0-D3(BJ)": -4.2, "r²SCAN-D4": -2.8, "ωB97M(2)": -5.2, "CCSD(T)": -4.6}, "spread_across_methods_in_powers_of_ten": 2.4, "in_ωB97M-V": {"set_by": "the products' parting", "ΔH_kJ_per_mol": 247, "log10_of_the_prefactor_of_exp(−ΔH/RT)_per_s": 17.9}}, "400 °C": {"log10_of_the_rate_per_s": {"ωB97M-V": -1.3, "PBE0-D3(BJ)": -0.9, "r²SCAN-D4": 0.3, "ωB97M(2)": -1.8, "CCSD(T)": -1.3}, "spread_across_methods_in_powers_of_ten": 2.1, "in_ωB97M-V": {"set_by": "the products' parting", "ΔH_kJ_per_mol": 246, "log10_of_the_prefactor_of_exp(−ΔH/RT)_per_s": 17.8}}}, "species": [{"species": "SbMeCl2", "name": "dichloro(methyl)antimony", "formula": "CH3Cl2Sb", "spin": "singlet", "starts_relaxed": {"by the learned potential": 24, "by DFT, until clearly higher": 3}, "in_PBE0-D3(BJ)": {"bonds_to_the_centre": [{"ligand": "Me", "count": 1, "distances_Å": {"Sb–C": 2.136}, "bond_order": 0.95, "relaxed_force_constant_N_per_m": 216, "ligand's_intrinsic_charge_e": -0.21}, {"ligand": "Cl", "count": 2, "distances_Å": {"Sb–Cl": 2.351}, "bond_order": 0.84, "relaxed_force_constant_N_per_m": 208, "ligand's_intrinsic_charge_e": -0.39}], "angles_degrees": {"C–Sb–Cl": [94], "Cl–Sb–Cl": [99]}, "centre's_charge_e": {"intrinsic": 0.98, "Bader": 1.43}, "dipole_moment_D": 3.07, "highest_filled_level_eV": -7.67, "orbital_gap_eV": 6.06, "zero_point_energy_kJ_per_mol": 101.0, "entropy_at_298_K_J_per_mol_K": 353, "strongest_harmonic_infrared_bands_[cm⁻¹,km/mol]": [[353, 74], [367, 34], [534, 17], [772, 16], [1438, 14]], "atoms_Å": "Sb 0.000 0.000 0.000; C -0.978 0.820 1.713; H -1.470 0.016 2.261; H -1.714 1.554 1.385; H -0.227 1.296 2.341; Cl 1.171 1.979 -0.488; Cl 1.660 -1.088 1.259"}}, {"species": "SbCl2", "name": "antimony dichloride", "formula": "Cl2Sb", "spin": "doublet", "⟨S²⟩_in_ωB97M-V": 0.754, "starts_relaxed": {"by the learned potential": 8, "by DFT, until clearly higher": 3}, "in_PBE0-D3(BJ)": {"bonds_to_the_centre": [{"ligand": "Cl", "count": 2, "distances_Å": {"Sb–Cl": 2.336}, "bond_order": 0.94, "relaxed_force_constant_N_per_m": 220, "ligand's_intrinsic_charge_e": -0.35}], "angles_degrees": {"Cl–Sb–Cl": [98]}, "centre's_charge_e": {"intrinsic": 0.7, "Bader": 1.08}, "centre's_intrinsic_spin_population": 0.9, "dipole_moment_D": 2.43, "highest_filled_level_eV": -6.36, "orbital_gap_eV": 3.0, "zero_point_energy_kJ_per_mol": 5.2, "entropy_at_298_K_J_per_mol_K": 310, "strongest_harmonic_infrared_bands_[cm⁻¹,km/mol]": [[126, 2], [361, 79], [379, 32]], "atoms_Å": "Sb 0.000 0.000 0.000; Cl 1.176 -1.853 0.801; Cl -2.117 -0.566 0.812"}}, {"species": "Me", "name": "methyl radical", "formula": "CH3", "smiles": "[CH3]", "spin": "doublet", "⟨S²⟩_in_ωB97M-V": 0.753}], "run_times": ["search over shapes, conformers and spins, with the learned potential OrbMol-v2, 3 runs (3 to 7 atoms): 14 to 25 s each on 4 vCPUs (AMD EPYC).", "PBE0-D3(BJ) relaxations and vibrations, in the DFT code, 3 runs (3 to 7 atoms): 14 to 306 s each on 4 vCPUs (AMD EPYC, Intel Xeon).", "single points in four functionals, with PBE0's charges and bond orders, in the DFT code, 3 runs (3 to 7 atoms): 15 to 76 s each on 4 vCPUs (AMD EPYC).", "PBE0 single points without and with spin–orbit coupling, in the DFT code, 3 runs (3 to 7 atoms): 3 to 18 s each on 4 vCPUs (AMD EPYC).", "CCSD(T) in a triple-zeta basis, and MP2 in a quadruple-zeta one, in the DFT code, 2 runs (3 to 7 atoms): 17 to 37 s each on 8 vCPUs (AMD EPYC).", "CCSD(T) in a triple-zeta basis, and MP2 in a quadruple-zeta one, in the DFT code (4 atoms): 4 s on 4 vCPUs (AMD EPYC).", "PBE0-D3(BJ) single points of the two unrelaxed fragments, in the DFT code (3 atoms): 7 s on 4 vCPUs (AMD EPYC)."]}